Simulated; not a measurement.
{"formula": "Mg5HfAu6", "space_group": "Immm", "property": "relaxed structure and formation energy", "method": {"name": "r²SCAN", "program": "our DFT code", "known_error": "On alloys and other crystals with few anions or none in our tests, it missed measured formation enthalpies by 0.05 eV per atom and volumes by 1.5% on average. Its competing phases and elements may have used any of our builds. Put on one zero, their energies agreed within 0.13 meV per atom in nine of ten, but about one magnetic run in fifty ended in another state."}, "notes": ["A learned potential took the relaxation's first steps, and DFT finished it. No distortion of lower symmetry was looked for, except any that an order of spins or orbitals brings, so the crystal may be unstable against one.", "The values with spin–orbit coupling rest on a further run, with no atom moved. All the others leave it out. In our tests on six compounds, our DFT code and VASP differed by 0.01 eV per atom on average in the coupling's effect on the formation energy.", "The hull is built from a list of measured and predicted phases of these elements, in the same method. Most of those were relaxed by a learned potential and then loosely by DFT, which in a few left the potential's cell as it was.", "In our tests the cohesive energies of 22 transition metals missed by 0.4 eV per atom on average, and a compound carries its elements' errors in proportion.", "The states at the Fermi level are averaged over about 0.1 eV.", "A label such as Mg1 counts that element's sites, in the structure's order.", "The formation energy is relative to hcp Mg, hcp Hf and fcc Au.", "Our list of phases has no other structure of this formula, so none was compared."], "values": {"formation_energy_eV_per_atom": -0.586, "energy_above_hull_meV_per_atom": 20, "cohesive_energy_eV_per_atom": 3.54, "band_gap_eV": 0.0, "states_at_fermi_level_per_eV_per_atom": 0.34, "unenhanced_sommerfeld_coefficient_mJ_per_K2_per_mol_of_atoms": 0.8, "density_g_per_cm3": 11.4, "volume_Å3_per_atom": 17.98, "magnetic_order": "none", "formation_energy_with_spin_orbit_eV_per_atom": -0.602, "band_gap_with_spin_orbit_eV": 0.0, "states_at_fermi_level_with_spin_orbit_per_eV_per_atom": 0.33, "dimensions_of_bonding": 3, "is_polar": false, "nearest_neighbours_Å": {"Mg–Au": 2.82, "Hf–Au": 2.83}, "neighbours": {"Mg1": "8 Au (4 at 2.82 and 4 at 2.89 Å), 2 Hf at 3.30 Å and 4 Mg at 3.31 Å", "Mg2": "8 Au (2 at 2.85, 4 at 2.86 and 2 at 2.87 Å), 4 Mg (2 at 3.27 and 2 at 3.30 Å) and 2 Hf at 3.33 Å", "Mg3": "8 Au (4 at 2.86 and 4 at 2.89 Å) and 6 Mg (2 at 3.27, 2 at 3.30 and 2 at 3.31 Å)", "Hf": "8 Au at 2.83 Å and 6 Mg (2 at 3.30 and 4 at 3.33 Å)", "Au1": "2 Hf at 2.83 Å, 6 Mg (2 at 2.87 and 4 at 2.89 Å) and 6 Au (1 at 3.20, 4 at 3.27 and 1 at 3.40 Å)", "Au2": "7 Mg at 2.82 to 2.89 Å, 1 Hf at 2.83 Å and 6 Au at 3.27 to 3.36 Å"}, "lowest_mixture_of_other_formulas": [{"formula": "MgAu", "space_group": "Pm-3m", "share_of_atoms": 0.833, "formation_energy_eV_per_atom": -0.61, "structure_is_from": "the Materials Project"}, {"formula": "HfAu", "space_group": "P4/nmm", "share_of_atoms": 0.167, "formation_energy_eV_per_atom": -0.584, "structure_is_from": "the Materials Project"}], "energy_above_that_mixture_meV_per_atom": 20}, "structure": {"cell": {"a": 4.669, "b": 6.595, "c": 14.016}, "sites": [["Mg", "2a", 0, 0, 0], ["Mg", "4i", 0, 0, 0.3301], ["Mg", "4j", 0.5, 0, 0.167], ["Hf", "2d", 0.5, 0, 0.5], ["Au", "4h", 0, 0.2426, 0.5], ["Au", "8l", 0, 0.2494, 0.1638]], "relaxed_in": "r²SCAN", "before_relaxation": {"source": "a calculated one from the Alexandria database", "space_group": "C2/m", "cell": {"a": 14.832, "b": 6.652, "c": 4.709, "beta": 107.64}, "sites": [["Mg", "2a", 0, 0, 0], ["Mg", "4i", 0.1674, 0, 0.6675], ["Mg", "4i", 0.3306, 0, 0.3309], ["Hf", "2b", 0, 0.5, 0], ["Au", "4h", 0, 0.2562, 0.5], ["Au", "8j", 0.1638, 0.2486, 0.1647]]}}, "notes_on_the_results": {"notes": ["The crystal's relaxation began in space group C2/m with 12 atoms in the primitive cell, and ended within 0.03 Å of the higher symmetry of space group Immm.", "No lower state came from starting with parallel or opposed spins."]}, "run_times": {"relaxation_and_ground_state": ["The learned potential PET-MAD, first guess at the structure, which DFT may not use (12 atoms): 9 s on 4 vCPUs (AMD EPYC).", "Our DFT code, r²SCAN single point, 3 runs (12 atoms): from 15 s (144 k-points, light settings) to 19 s (48 k-points, spin-polarised) on 4 vCPUs (AMD EPYC), summing to 52 s.", "Our DFT code, r²SCAN single point, 8 runs (light settings): from 8 s (12 atoms, 240 k-points) to 46 s (24 atoms, 96 k-points, spin-polarised) on 16 vCPUs (AMD EPYC), summing to 2.8 min.", "Our DFT code, r²SCAN relaxation, 2 runs (12 atoms): 17 s (432 k-points, 4 steps) and 20 s (200 k-points, 6 steps) on 16 vCPUs (AMD EPYC).", "Our DFT code, r²SCAN single point with band energies (12 atoms, 192 k-points, bands at 286 k-points): 29 s on 16 vCPUs (AMD EPYC).", "Our DFT code, r²SCAN single point with density of states (12 atoms, 72 k-points, 576-point k-mesh for the density of states): 10 s on 16 vCPUs (AMD EPYC).", "Our DFT code, r²SCAN+SOC single point with density of states (12 atoms, 72 k-points, 576-point k-mesh for the density of states): 41 s on 16 vCPUs (AMD EPYC).", "Together these used 80 vCPU-minutes."]}}